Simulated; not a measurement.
{"formula": "Ag2ZnSiS4", "space_group": "Pmn2_1", "property": "point defect", "of": {"defect": "Zn vacancy"}, "method": {"name": "r²SCAN supercell at one k-point, searched from several starting structures in PBEsol, corrected for its size, and set against HSE06's band edges", "program": "VASP 6.6.1, with our DFT code for the band edges and the permittivity, and pydefect 0.10.1 for the correction"}, "notes": ["Charges from +2 to −2 were calculated, in a supercell of 48 atoms whose images lie 9.5 Å apart. There, at one mean-value k-point, away from Γ, VASP relaxed 26 defect structures with PBEsol, and then, with r²SCAN, the best at each charge that the defect held. A relaxation stops, often at its first step in the second functional, once it is predicted to gain under 4 meV more in the first or 8 meV in the second, and that gain is counted. One that runs out of steps may have up to 50 meV left. The size correction (after Kumagai and Oba) uses a static permittivity of 7.9 to 8.8 by axis.", "At a charge of 0 or above, the vacancy's holes can bond the anions around it in many ways. So further starting structures brought those anions together, or moved one towards the empty site. The most promising new structures, if any, were also relaxed in r²SCAN, and count where it finds them clearly lower. A still lower one isn't ruled out.", "The remaining notes are on the crystal's structure and ground state.", "r²SCAN puts Cu's and Ag's filled d levels too high, so such a compound's gap is typically 0.6 to 1.1 eV too narrow, and can close."], "caution": "Some of these results are doubtful; see the notes after them.", "values": {"host_band_gap_eV": 2.54, "stable_charges": null, "transition_levels": [{"charges": "0/-1", "above_valence_band_eV": null, "below_conduction_band_eV": null}, {"charges": "-1/-2", "above_valence_band_eV": null, "below_conduction_band_eV": null}], "formation_energy_with_fermi_level_at_valence_band_top_eV": {"+2": 2.07, "0": null, "-1": null, "-2": 2.75}, "formation_energy_with_fermi_level_in_mid_gap_eV": 0.21, "growth_for_these_energies": {"favours_the_defect": "most", "chemical_potentials_from_elements_at_0_K_eV": {"Zn": -1.98}, "in_equilibrium_with": ["elemental S", "solid SiS₂ from the Materials Project", "solid Ag₁₀Si₃S₁₁ from the Materials Project"]}, "opposite_growth": {"chemical_potentials_from_elements_at_0_K_eV": {"Zn": -1.4}, "in_equilibrium_with": ["elemental Ag", "solid SiS₂ from the Materials Project", "solid ZnS from the Materials Project"], "adds_to_formation_energy_eV": 0.58}, "unpaired_electrons": {"0": 0, "-1": 1, "-2": 0}}, "structure": {"cell": {"a": 7.321, "b": 7.045, "c": 6.444}, "sites": [["Ag", "4b", 0.2395, 0.1662, 0], ["Zn", "2a", 0, 0.3614, 0.4809], ["Si", "2a", 0, 0.6637, 0.9849], ["S", "2a", 0, 0.3909, 0.8452], ["S", "2a", 0, 0.6522, 0.3152], ["S", "4b", 0.2387, 0.8196, 0.8904]], "relaxed_in": "r²SCAN", "starting_structure": "a calculated one from the Open Quantum Materials Database"}, "ground_state": {"method": "r²SCAN", "program": "our DFT code", "energy_above_hull_meV_per_atom": 14, "magnetic_order": "none"}, "notes_on_the_results": {"notes": ["Aligned by the mean electrostatic potential, HSE06's valence-band top lies 0.50 eV below r²SCAN's, and its conduction-band bottom 0.20 eV above r²SCAN's, whose gap is 1.84 eV with the supercell's settings. Unless it is said below, a deep level stays put while those edges move, so its depth changes by that edge's shift.", "It isn't known whether the defect can turn positive.", "At a charge of −2, its 4 nearest S (at first 2.31 to 2.37 Å away) move by up to 0.1 Å outwards and 0.2 Å inwards. At a charge of −1, with one unpaired electron and 47% of the atoms' spin on five S, its 4 nearest S (at first 2.31 to 2.37 Å away) move about 0.05 Å inwards. At a charge of 0, its 4 nearest S (at first 2.31 to 2.37 Å away) move by up to 0.1 Å outwards and 0.2 Å inwards.", "At a charge of +2 it or the atoms near it can rearrange, but the best such structure that was found seems to miss being stable by 0.77 eV (which isn't settled) where it comes nearest: one S atom nearby moves 2.9 Å, into the empty site, and then has 1 S at 2.01 Å.", "The following capture's numbers are only for information, and aren't settled, since the energy of one of its two charges isn't. At a charge of −1 the defect can capture an electron from the conduction-band bottom, which frees 1.56 eV. The atoms then move, by 1.5 amu^½ Å in mass-weighted distance, and give 0.14 eV to phonons, so the emission peaks at 1.42 eV. Of that relaxation, 0.08 eV is the correction for the cell's size, mostly for the ions' polarisation beyond it. The motion and its forces are only those within the cell. They relax too little within the cell for the phonons' energy to be told from noise, but by a classical estimate the band is 0.20 eV wide at half its height at 300 K. As it came, that energy is 41 meV, for a Huang–Rhys factor of 3.5, which is only for information. The two states' parabolas cross 3.6 eV up, which is the classical barrier to capture without light. Any error in HSE06's gap passes into these energies.", "This method gives each carrier all of its band edge's move from r²SCAN to HSE06, or none of it, though a carrier may really take a part. Carriers that several atoms near the defect share are given none, which may leave the calculated state too low at a charge of 0 and −1. So the energy at a charge of 0 or −1 turns on that, and isn't settled. That leaves the list of stable charges and the levels (0/−1) and (−1/−2) unsettled.", "These numbers aren't settled, and are only for information. The charges that came out stable are 0, −1 and −2. With the Fermi level at the valence-band top, the formation energy came out at 1.31 eV at a charge of 0 and 1.77 eV at −1. Counted from the valence-band top, the runs put the level (0/−1) at 0.46 eV and the level (−1/−2) at 0.98 eV.", "With the Fermi level at the valence-band top, the formation energy is 2.76 eV at a charge of +1. By these runs that charge is never stable, and in a larger cell the defect may not keep it.", "With the Fermi level less than 1.17 eV below the conduction-band bottom its energy is below zero, so it would form until it had pushed the Fermi level back.", "Only the nearest neighbours are listed, so longer bonds may be left out. HSE06 often makes so wide a gap too narrow, by a few tenths of an eV or, in the widest, by over 2 eV, so levels may lie further from one edge or both than is given, and one just inside the true gap may be missed. The edges' error also passes into the formation energies of charged states, and of those with a shallow or localised carrier.", "The remaining notes are on the crystal's structure and ground state.", "The crystal lies 14 meV per atom above another structure of this formula, one from the Materials Project in space group Pc."], "on_the_method": {"known_error": "This sort of defect wasn't checked systematically, but donors' levels deeper than 0.1 eV were 0.4 eV from measured ones on average, and anion vacancies' 0.6 eV; formation energies were 0.5 eV off for Schottky and Frenkel pairs, nearly all in halides, and a like calculation of neutral oxygen vacancies was 0.8 eV off."}}, "run_times": {"this_property": ["Our DFT code, r²SCAN single point (16 atoms, 36 k-points): 12 s on 4 vCPUs (AMD EPYC).", "Our DFT code, HSE06 single point (16 atoms, 36 k-points): 84 s on 16 vCPUs (AMD EPYC).", "Our DFT code, r²SCAN single point with band energies (16 atoms, 54 k-points, bands at 4 k-points): 16 s on 4 vCPUs (AMD EPYC).", "Our DFT code, r²SCAN DFPT Γ-point phonons, permittivity and Born charges with their ground state (16 atoms, 48 k-points, 150-point k-mesh for the density and further k-points of its own for the field's response): 2.2 min on 16 vCPUs (AMD EPYC).", "pydefect, finite-size charge corrections, 31 runs: 2 to 3 s each on 4 vCPUs (AMD EPYC), summing to 71 s.", "Its runs, timed or not, include those on the perfect crystal, and any on an element, but not those behind its hull of competing phases."]}}